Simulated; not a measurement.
{"formula": "SrIrGaAl3", "space_group": "Pmma", "property": "Mössbauer parameters", "of": {"nucleus": "193Ir"}, "method": {"name": "r²SCAN", "program": "dft", "known_error": "These runs use's own PAW data, which differ from the ground state's."}, "notes": ["Spin–orbit coupling is left out, which can move the gradients at and beside Ir. In our tests it moved some heavy elements' by next to nothing, and Bi's in Bi₂Se₃ by over half."], "values": {"sites": {"Ir": {"isomer_shift_mm_per_s": 0.77, "quadrupole_splitting_mm_per_s": 1.35, "Vzz_1e21_V_per_m2": 8.4, "asymmetry": 0.5, "Vzz_axis": "along c"}}}, "structure": {"cell": {"a": 7.839, "b": 4.126, "c": 7.313}, "sites": [["Sr", "2e", 0.25, 0, 0.3897], ["Ir", "2e", 0.25, 0, 0.8167], ["Ga", "2f", 0.25, 0.5, 0.0634], ["Al", "2a", 0, 0, 0], ["Al", "4j", 0.0728, 0.5, 0.7201]], "relaxed_in": "r²SCAN", "starting_structure": "a calculated one from the Open Quantum Materials Database"}, "ground_state": {"method": "r²SCAN", "program": "dft", "energy_above_hull_meV_per_atom": 86, "magnetic_order": "none"}, "notes_on_the_results": {"notes": ["The parameters are for atoms at rest. Velocities are for the γ ray of 73 keV. The splitting has the sign of eQVzz, for the ground level's tabulated quadrupole moment Q of +751 mb (Stone, IAEA, INDC(NDS)-0833, 2021).", "At Ir, a coarser mesh of k-points changes the quadrupole splitting by 0.12 mm/s.", "By Löwdin's projections in the DFT code, Ir's d orbitals hold 8.20 electrons, and dxy + dx²−y² − (dxz + dyz)/2 − dz² is −0.06, with z along the axis of Vzz. These counts move charge from anions to cations, so they compare only between sites with like neighbours, and to about 0.03 electron. A positive imbalance makes Vzz more positive, but uneven p orbitals, which aren't counted, often outweigh it.", "The isomer shift is against Ir metal, from the density at the nucleus by a straight line that is fitted to the measured shifts of 7 sites. So few sites make the known error itself unsure, and five of them are complex ions, which we calculated in salts of our own choice."]}, "run_times": {"this_property": ["r²SCAN single point with electric field gradients (12 atoms, 792 k-points): 57 s on 4 vCPUs (Intel Xeon).", "r²SCAN single point with electric field gradients on a coarser k-mesh as a check (12 atoms, 360 k-points): 21 s on 4 vCPUs (Intel Xeon).", "r²SCAN single point (12 atoms, 360 k-points): 48 s on 4 vCPUs (Intel Xeon).", "Together these used 8.4 vCPU-minutes."]}}